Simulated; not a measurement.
{"formula": "Sr2PtAg3Sn4", "space_group": "P-4m2", "property": "orbital make-up of the electronic states", "method": {"name": "r²SCAN, with Löwdin's projections of the states", "program": "our DFT code", "known_error": "In our tests on 61 crystals, our DFT code and VASP agreed within 0.05 eV on a centre and 1 point on a share nine times in ten, but another choice of orbitals often changes a share by 10 to 60% of itself, and typically moves a centre by 0.1 eV, or by 0.3 for an early metal's d and 0.7 for a metal's p."}, "notes": ["Our DFT code projects the states on free atoms' orbitals, made orthogonal by Löwdin's method, and our own script averages over energy, so counts and shares are approximate.", "A shell's centre is the mean energy of the middle 80% of its filled states, over all its element's atoms, and its marks are the means around their 10% and 90% points. Its count includes its share of the bonds, so a formally empty shell has one too.", "Energies are from the Fermi level, and states are counted down to −12 eV, or −17 for Sn 5s and Sn 5p. A shell may have gaps between its marks, so its centre is a mean and needn't be a level. Weight in a distant band can pull a mark far out, and the centre too.", "Densities of states are of both spins, and are converged to about 5%, except beside narrow peaks and in dips. Those at the Fermi level are averaged over about 0.1 eV, so beside a steep edge they take in its tail.", "The rest of the states lies in shells that aren't named, such as most elements' outer s, or in no orbital, as between the atoms. Most metals' empty p shells aren't projected on, so their neighbours' counts and shares take in part of that weight.", "The empty d shell of Sr is projected on for the shares, and not for the counts.", "The d shell of Sr is wide enough to take in part of the neighbours' states, so its weight at the Fermi level can be too high.", "These states are calculated without spin–orbit coupling, which would split Pt 5d and Sn 5p."], "values": {"filled_shells": {"Pt 5d": {"electrons_per_atom": 9.2, "centre_eV": -3.15, "lower_mark_eV": -4.4, "upper_mark_eV": -1.6}, "Ag 4d": {"electrons_per_atom": 9.8, "centre_eV": -5.36, "lower_mark_eV": -5.9, "upper_mark_eV": -4.3}, "Sn 5s": {"electrons_per_atom": 1.6, "centre_eV": -7.45, "lower_mark_eV": -9.4, "upper_mark_eV": -2.3}, "Sn 5p": {"electrons_per_atom": 3.2, "centre_eV": -2.73, "lower_mark_eV": -6.0, "upper_mark_eV": -0.5}}, "states_at_the_fermi_level_per_eV_per_atom": 0.44, "mean_states_per_eV_per_atom_in_ranges_from_the_fermi_level": {"−1.5 to 0 eV": 0.46, "−0.3 to 0 eV": 0.45, "0 to 0.3 eV": 0.41, "0 to 1.5 eV": 0.34}, "shares_at_the_fermi_level_percent": {"Sn 5p": 49, "Sr 4d": 20, "Pt 5d": 9, "Sn 5s": 6, "Ag 4d": 5, "the rest": 10}, "states_at_the_fermi_level_per_eV_per_atom_of_its_element": {"Sr 4d": 0.44, "Pt 5d": 0.4, "Ag 4d": 0.071, "Sn 5s": 0.068, "Sn 5p": 0.54}}, "structure": {"cell": {"a": 4.7, "c": 11.307}, "sites": [["Sr", "2g", 0, 0.5, 0.2376], ["Pt", "1a", 0, 0, 0], ["Ag", "1b", 0.5, 0.5, 0], ["Ag", "2g", 0, 0.5, 0.641], ["Sn", "1c", 0.5, 0.5, 0.5], ["Sn", "1d", 0, 0, 0.5], ["Sn", "2g", 0, 0.5, 0.8805]], "relaxed_in": "r²SCAN", "starting_structure": "a calculated one from the Alexandria database"}, "ground_state": {"method": "r²SCAN", "program": "our DFT code", "energy_above_hull_meV_per_atom": 56, "magnetic_order": "none"}, "notes_on_the_results": {"notes": ["Within 1.5 eV of the Fermi level the density of states, per eV and atom and averaged over about 0.1 eV, is highest (0.56) at the lower end of that range. Within 1.5 eV of the Fermi level it is lowest (0.23) at +1.15 eV."]}, "run_times": {"this_property": ["Our DFT code, r²SCAN single point with density of states, 2 runs (10 atoms, 256 k-points, 1,176-point k-mesh for the density of states): 48 to 52 s each on 16 vCPUs (AMD EPYC).", "Of these, the runs added for the analysis of the shells (methods run: r²SCAN) used 13 vCPU-minutes.", "Of these, the runs added for the analysis of the Fermi level (methods run: r²SCAN) used 14 vCPU-minutes.", "A calculation may also rest on runs that weren't added for it."]}}